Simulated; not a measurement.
{"formula": "Dy2O3", "space_group": "Ia-3", "property": "a dopant's or impurity's charge states, levels and formation energy", "of": {"defect": "Li on Dy's site", "site": ["Dy", "8a", 0, 0, 0]}, "series": ["Guests on Dy's site in Dy2O3 (Ia-3)", "Li on Dy's site in different crystals"], "results": {"r²SCAN": {"method": {"name": "r²SCAN supercell at one k-point, searched from several starting structures in PBEsol, with more supplied afterwards, corrected for its size, and set against HSE06's band edges, with the energies of the states that are stable or nearly so from a larger supercell of 160 atoms", "program": "VASP 6.6.1 for the supercells and the alignment of the band edges, and our DFT code for the host's permittivities, gap in HSE06 and competing phases, with our own scripts for the search, the relaxations and the size correction", "known_error": "As it's run here, against 16 measured levels of s and p elements on a site (12 in Si or Ge), this method was 0.09 eV off on average, or 7% of the gap (34% at worst), where guessing mid-gap is 31% off. That passed our mark. It gave no value for 2 more. The tests of the method as it's run here weren't blind: the calculation, and our rules for which values count, were refined after results on those cases had been seen, though nothing was fitted to them. Localised holes have come out as much as 0.8 eV too deep, which for Zn in Ga₂O₃ was 108% of the measured depth. Formation energies were checked only for 8 interstitial 3d metals in Si, and were 0.43 eV (16%) from measured ones on average, and mostly too low.", "formation_energies": "They are VASP's, all lowered by 0.23 eV, which is our DFT code's difference from it on single points at a charge of −2, each with its own elements. That is because VASP's PAW files here are lighter. For these runs in our DFT code, VASP's structures were stretched evenly by 0.67% in length, to its own lattice for this crystal."}, "values": {"host_band_gap_in_HSE06_eV": 5.45, "stable_charges": null, "transition_levels": [{"charges": "+2/+1", "above_valence_band_eV": 0.93, "below_conduction_band_eV": 4.53}, {"charges": "+1/0", "above_valence_band_eV": null, "below_conduction_band_eV": null}, {"charges": "0/-1", "above_valence_band_eV": null, "below_conduction_band_eV": null}, {"charges": "-1/-2", "rests_on": "the carrier's orbital in the distorted cell without it, which avoids self-interaction", "above_valence_band_eV": 1.56, "below_conduction_band_eV": 3.89, "kind": "hole localised at the defect"}], "formation_energy_with_fermi_level_at_valence_band_top_eV": {"+2": 2.08, "+1": 3.01, "0": null, "-1": 5.01, "-2": 6.57}, "formation_energy_with_fermi_level_in_mid_gap_eV": 1.11, "growth_for_these_energies": {"favours_the_defect": "most", "chemical_potentials_from_elements_at_0_K_eV": {"Li": -2.46, "Dy": -7.83}, "in_equilibrium_with": ["O₂ gas at 1000 K and 1 bar", "solid LiDyO₂ from the Materials Project"]}, "unpaired_electrons_outside_4f_shells": {"+2": 0, "+1": 1, "0": 0, "-1": 1, "-2": 0}, "capture_of_a_carrier": {"charge_before": -1, "captures": "electron", "zero_phonon_line_eV": 3.89, "relaxation_energy_eV": 1.1, "mean_phonon_energy_meV": 47, "huang_rhys_factor": 23.6, "classical_barrier_to_nonradiative_capture_eV": 1.78, "emission_peak_if_radiative_eV": 2.8, "emission_width_at_300_K_eV": 0.63}}, "bader_charges": {"method": "Bader's partition of r²SCAN's density in our DFT code, on VASP's structures and spins, in units of e. They are usually much smaller than formal charges. For these runs in our DFT code, VASP's structures were stretched evenly by 0.67% in length, to its own lattice for this crystal.", "by_the_cell's_charge": {"+2": {"guest": 0.9, "atom_that_it_replaces": 2.17, "nearest_neighbours": [{"element": "O", "count": 4, "mean_charge": -1.14, "in_the_perfect_crystal": -1.44}]}, "+1": {"guest": 0.9, "atom_that_it_replaces": 2.17, "nearest_neighbours": [{"element": "O", "count": 4, "mean_charge": -1.2, "in_the_perfect_crystal": -1.44}]}, "−2": {"guest": 0.93, "atom_that_it_replaces": 2.17, "nearest_neighbours": [{"element": "O", "count": 6, "mean_charge": -1.44, "in_the_perfect_crystal": -1.44}]}}}, "second_code": {"method": "Our DFT code repeated the stable states in r²SCAN as single points on VASP's structures and spins, with its own PAW files and its own energies of the elements. It then searched each for a lower electronic state, with the spin free and the atoms held. The structures, the band edges, any change in a larger supercell and any hydrogen-like estimate are taken from the first calculation, so those aren't checked. For these runs in our DFT code, VASP's structures were stretched evenly by 0.67% in length, to its own lattice for this crystal. For a localised carrier only the closed shell at its structure was repeated, since its energy is taken from that.", "levels_above_valence_band": {"(+2/+1)": {"VASP_eV": 0.93, "dft_eV": 0.95, "difference_as_percent_of_the_gap": 0.4}, "(−1/−2)": {"VASP_eV": 1.56, "dft_eV": 1.53, "difference_as_percent_of_the_gap": -0.4}}, "formation_energy_from_the_elements_in_mid_gap": {"VASP_eV": 6.71, "dft_eV": 6.48, "difference_as_percent": -3.4}, "search_by_charge": {"+2": "It found no state more than 0.05 eV lower.", "+1": "It found no state more than 0.05 eV lower.", "−2": "It found no state more than 0.05 eV lower."}}, "g0w0": {"method": "Our DFT code ran G₀W₀ from r²SCAN, without spin–orbit coupling, on the host's own cell, with a k-mesh of 2×2×2, and on the defect's closed shells, with the supercell's 80 sites and one k-point. A closed shell's quasiparticle gives the level with the atoms held, and our own code corrects that for the cell's size, taking its charge as a point. VASP's energy of the relaxation that follows is added where an electron leaves, and subtracted where one arrives. A level that takes several electrons at once is the mean of its steps. These levels weren't converged in the cell's size or checked against measurements, and a d or f level can depend strongly on the functional from which G₀W₀ starts.", "host's_gap_eV": 5.9, "levels": {"(+2/+1)": {"r²SCAN's_level_as_percent_of_HSE06's_gap": 17, "G₀W₀'s_level_above_its_valence_band_eV": 1.32, "as_percent_of_its_gap": 22, "steps": [{"from_charge": 2, "to_charge": 1, "G₀W₀'s_level_with_the_atoms_held_eV": 4.41, "r²SCAN's_relaxation_energy_eV": 3.07, "change_in_a_larger_supercell_eV": -0.01}]}}}}, "HSE06": {"method": {"name": "HSE06 supercell at one k-point, with the atoms relaxed from where r²SCAN left them after a search in PBEsol, and from the structures that were supplied afterwards, and corrected for its size, with r²SCAN's changes of energy in a larger supercell of 160 atoms", "program": "Our DFT code, after the semilocal runs in VASP 6.6.1, with our own scripts for the search, the relaxations and the size correction", "known_error": "As it's run here, against 18 measured levels of s and p elements on a site (13 in Si or Ge), this method was 0.08 eV off on average, or 9% of the gap (36% at worst), and mostly too high, where guessing mid-gap is 32% off. That passed our mark. The tests of the method as it's run here weren't blind: the calculation, and our rules for which values count, were refined after results on those cases had been seen, though nothing was fitted to them. It usually binds a localised hole less deeply than the study in r²SCAN does."}, "values": {"host_band_gap_eV": 5.46, "stable_charges": null, "transition_levels": [{"charges": "+3/+2", "above_valence_band_eV": 0.15, "below_conduction_band_eV": 5.31}, {"charges": "+2/0", "above_valence_band_eV": null, "below_conduction_band_eV": null}, {"charges": "0/-2", "above_valence_band_eV": null, "below_conduction_band_eV": null}]}}, "DD-RSH-CAM": {"method": {"name": "DD-RSH-CAM supercell at one k-point, with the atoms relaxed from where r²SCAN left them after a search in PBEsol, and from the structures that were supplied afterwards, and corrected for its size, with r²SCAN's changes of energy in a larger supercell of 160 atoms", "program": "Our DFT code, after the semilocal runs in VASP 6.6.1, with our own scripts for the search, the relaxations and the size correction", "known_error": "As it's run here, against 16 measured levels of s and p elements on a site (13 in Si or Ge), this method was 0.10 eV off on average, or 10% of the gap (42% at worst), and mostly too high, where guessing mid-gap is 31% off. That passed our mark. It gave no value for 2 more. The tests of the method as it's run here weren't blind: the calculation, and our rules for which values count, were refined after results on those cases had been seen, though nothing was fitted to them. Localised holes have come out over 1 eV too deep, which for Li in MgO is over 150% of the measured depth."}, "values": {"host_band_gap_eV": 6.73, "stable_charges": null, "transition_levels": [{"charges": "+3/+2", "above_valence_band_eV": 1.33, "below_conduction_band_eV": 5.39}, {"charges": "+2/+1", "above_valence_band_eV": 2.09, "below_conduction_band_eV": 4.63}, {"charges": "+1/-1", "above_valence_band_eV": null, "below_conduction_band_eV": null}, {"charges": "-1/-2", "above_valence_band_eV": 2.45, "below_conduction_band_eV": 4.27}], "capture_of_a_carrier": {"charge_before": -1, "captures": "electron", "zero_phonon_line_eV": 4.27, "relaxation_energy_eV": 1.35, "mean_phonon_energy_meV": 46, "huang_rhys_factor": 29.2, "classical_barrier_to_nonradiative_capture_eV": 1.58, "emission_peak_if_radiative_eV": 2.92, "emission_width_at_300_K_eV": 0.7}}}}, "formation_energy_from_the_elements_in_mid_gap": {"about": "The guest comes from its element at 0 K, and any atom that it replaces returns to its own, so no compound limits their chemical potentials. The Fermi level is in the middle of HSE06's gap, and each method has its own lowest charge there. The elements have r²SCAN's structures and magnetic orders in each method, but for weak moments and moves worth under 0.05 eV, and any change that r²SCAN found in a larger supercell is added in each, unless the notes on HSE06 say otherwise. Unless it's noted otherwise, the r²SCAN and rev-vdW-DF2 values are VASP's, shifted by our DFT code's difference from it on single points in r²SCAN. The HSE06 value comes from the same code and supercells as its levels, with no dispersion forces. The rev-vdW-DF2 value comes from single points in VASP on r²SCAN's structures and spins, at each charge within 0.5 eV of the lowest in r²SCAN. HSE06's and rev-vdW-DF2's formation energies haven't been checked against measurements. The shift of VASP's values is 0.23 eV downwards. The 4f electrons of Dy are held in the core, in the metal too, which may move all these values alike by some tenths of an eV.", "r²SCAN": {"program": "VASP, shifted towards our DFT code", "charge": -2, "energy_eV": 6.48}, "HSE06": {"no_value": "It isn't settled in this method."}, "rev-vdW-DF2": {"program": "VASP, shifted towards our DFT code", "charge": -2, "energy_eV": 6.0}, "agreement": {"on_the_sign": "they agree", "spread_eV": 0.48, "spread_as_percent_of_the_mean_size": 8}}, "explaining_quantities": {"about": "These are for the first supercell, and the charges that came out stable, except those whose energy is only an estimate. Each functional relaxes from the last one's structure, and stops once it's predicted to gain under 8 meV more (16 in r²SCAN, after its first step), so distances may be a few hundredths of an Å off its own minimum, or still the last one's. One k-point can split bonds that should be equal, by as much as 6% for a soft centre in a narrow gap, and so a splitting of that size doesn't show a real distortion. A guest's move off its site may be false too. Orbitals are Kohn–Sham ones at the supercell's one k-point, which misses the band edges, and count from that functional's own valence-band top with no correction for the cell's charge, so they aren't transition levels. The nearest atoms needn't all be bonded.", "host_band_edges_on_r²SCAN's_structure_with_the_mean_potentials_aligned": {"r²SCAN": {"valence_band_top_eV": 0.0, "conduction_band_bottom_eV": 4.52}, "HSE06": {"valence_band_top_eV": -0.75, "conduction_band_bottom_eV": 4.7}}, "host_static_permittivity_in_r²SCAN_principal_values": [12.7, 12.7, 12.7], "r²SCAN": {"moments_and_shares": "within VASP's atomic spheres", "nearest_atoms_of_the_replaced_atom_Å": {"O": [2.28, 2.28, 2.28, 2.28, 2.28, 2.28]}, "by_charge": {"+2": {"is_settled": false, "nearest_atoms_Å": {"O": [1.97, 1.98, 1.98, 1.99, 2.66, 2.75]}, "guest_off_its_site_Å": 0.79, "largest_move_of_a_host_atom_Å": 2.01, "the_cell's_moment_μB": 0, "highest_filled_orbital": {"eV": 0.07, "percent_on_the_guest": 0}, "lowest_empty_orbital": {"eV": 2.89, "percent_on_the_guest": 0}}, "+1": {"is_settled": false, "nearest_atoms_Å": {"O": [1.96, 1.97, 2.0, 2.12, 2.67, 2.78]}, "guest_off_its_site_Å": 0.66, "largest_move_of_a_host_atom_Å": 1.48, "the_cell's_moment_μB": 1, "moment_on_the_guest_μB": 0.0, "highest_filled_orbital": {"eV": 0.08, "percent_on_the_guest": 0}, "lowest_empty_orbital": {"eV": 0.85, "percent_on_the_guest": 0}}, "-1": {"is_settled": false, "nearest_atoms_Å": {"O": [2.06, 2.28, 2.48, 2.54, 2.79]}, "guest_off_its_site_Å": 0.33, "largest_move_of_a_host_atom_Å": 0.19, "percent_of_the_trapped_carrier_on_the_guest": 0}, "-2": {"is_settled": false, "no_atom_moved_in_this_functional": true, "nearest_atoms_Å": {"O": [2.35, 2.36, 2.38, 2.43, 2.43, 2.48]}, "guest_off_its_site_Å": 0.07, "largest_move_of_a_host_atom_Å": 0.15, "the_cell's_moment_μB": 0, "highest_filled_orbital": {"eV": 0.17, "percent_on_the_guest": 0}, "lowest_empty_orbital": {"eV": 5.02, "percent_on_the_guest": 0}}}}, "HSE06": {"moments_and_shares": "Hirshfeld's and Voronoi's, in our DFT code", "nearest_atoms_of_the_replaced_atom_Å": {"O": [2.28, 2.28, 2.28, 2.28, 2.28, 2.28]}, "by_charge": {"+3": {"is_settled": false, "nearest_atoms_Å": {"O": [1.89, 1.9, 1.98, 2.08, 2.46, 2.75]}, "guest_off_its_site_Å": 0.8, "largest_move_of_a_host_atom_Å": 2.0, "the_cell's_moment_μB": 1, "moment_on_the_guest_μB": 0.01, "highest_filled_orbital": {"eV": -0.08, "percent_on_the_guest": 0}, "lowest_empty_orbital": {"eV": 1.62, "percent_on_the_guest": 1}}, "+2": {"is_settled": false, "nearest_atoms_Å": {"O": [1.94, 1.95, 1.95, 1.97, 2.57, 2.69]}, "guest_off_its_site_Å": 0.77, "largest_move_of_a_host_atom_Å": 2.01, "the_cell's_moment_μB": 0, "highest_filled_orbital": {"eV": 0.08, "percent_on_the_guest": 1}, "lowest_empty_orbital": {"eV": 4.77, "percent_on_the_guest": 1}}, "0": {"is_settled": false, "nearest_atoms_Å": {"O": [2.0, 2.06, 2.07, 2.21, 2.39, 2.54]}, "guest_off_its_site_Å": 0.38, "largest_move_of_a_host_atom_Å": 0.9, "the_cell's_moment_μB": 0, "highest_filled_orbital": {"eV": 0.26, "percent_on_the_guest": 0}, "lowest_empty_orbital": {"eV": 5.17, "percent_on_the_guest": 0}}, "-2": {"is_settled": false, "nearest_atoms_Å": {"O": [2.33, 2.34, 2.35, 2.4, 2.41, 2.45]}, "guest_off_its_site_Å": 0.06, "largest_move_of_a_host_atom_Å": 0.12, "the_cell's_moment_μB": 0, "highest_filled_orbital": {"eV": 0.18, "percent_on_the_guest": 1}, "lowest_empty_orbital": {"eV": 5.96, "percent_on_the_guest": 1}}}}, "DD-RSH-CAM": {"moments_and_shares": "Hirshfeld's and Voronoi's, in our DFT code", "nearest_atoms_of_the_replaced_atom_Å": {"O": [2.28, 2.28, 2.28, 2.28, 2.28, 2.28]}, "by_charge": {"+3": {"is_settled": false, "nearest_atoms_Å": {"O": [1.89, 1.9, 1.98, 2.11, 2.45, 2.75]}, "guest_off_its_site_Å": 0.81, "largest_move_of_a_host_atom_Å": 2.01, "the_cell's_moment_μB": 1, "moment_on_the_guest_μB": 0.01, "highest_filled_orbital": {"eV": -0.07, "percent_on_the_guest": 0}, "lowest_empty_orbital": {"eV": 3.84, "percent_on_the_guest": 2}}, "+2": {"is_settled": false, "nearest_atoms_Å": {"O": [1.94, 1.95, 1.95, 1.97, 2.59, 2.7]}, "guest_off_its_site_Å": 0.77, "largest_move_of_a_host_atom_Å": 2.03, "the_cell's_moment_μB": 0, "highest_filled_orbital": {"eV": 0.08, "percent_on_the_guest": 1}, "lowest_empty_orbital": {"eV": 6.13, "percent_on_the_guest": 1}}, "+1": {"is_settled": false, "nearest_atoms_Å": {"O": [1.91, 1.94, 1.96, 2.09, 2.68, 2.87]}, "guest_off_its_site_Å": 0.7, "largest_move_of_a_host_atom_Å": 1.58, "the_cell's_moment_μB": 1, "moment_on_the_guest_μB": 0.0, "highest_filled_orbital": {"eV": 0.16, "percent_on_the_guest": 0}, "lowest_empty_orbital": {"eV": 4.44, "percent_on_the_guest": 1}}, "-1": {"is_settled": false, "nearest_atoms_Å": {"O": [2.02, 2.24, 2.26, 2.47, 2.52, 2.79]}, "guest_off_its_site_Å": 0.36, "largest_move_of_a_host_atom_Å": 0.16, "the_cell's_moment_μB": 1, "moment_on_the_guest_μB": 0.01, "highest_filled_orbital": {"eV": 0.2, "percent_on_the_guest": 1}, "lowest_empty_orbital": {"eV": 4.07, "percent_on_the_guest": 2}}, "-2": {"is_settled": false, "nearest_atoms_Å": {"O": [2.33, 2.35, 2.36, 2.41, 2.41, 2.46]}, "guest_off_its_site_Å": 0.06, "largest_move_of_a_host_atom_Å": 0.13, "the_cell's_moment_μB": 0, "highest_filled_orbital": {"eV": 0.2, "percent_on_the_guest": 1}, "lowest_empty_orbital": {"eV": 7.27, "percent_on_the_guest": 1}}}}}, "structure": {"host": {"relaxed_in": "r²SCAN", "relaxed_by": "VASP 6.6.1", "cell": {"a": 10.599}, "sites": [["Dy", "8a", 0, 0, 0], ["Dy", "24d", 0.2823, 0, 0.25], ["O", "48e", 0.0986, 0.1412, 0.6295]], "starting_structure": "a calculated one from the Materials Project"}, "defect_in_r²SCAN": {"supercell_vectors_Å": [[0.0, 0.0, -10.599], [0.0, 10.599, 0.0], [10.599, 0.0, 0.0]], "the_16_nearest_atoms_from_the_guest_by_charge_Å": {"+2, not settled": [["O", -0.97, 1.59, 0.67], ["O", -1.42, -1.32, 0.38], ["O", 1.55, -1.04, 0.67], ["O", 0.26, 0.34, -1.95], ["O", 1.39, 1.32, -1.84], ["O", -0.97, 1.06, -2.35], ["Dy", -2.18, 0.08, 1.89], ["Dy", 0.13, -2.55, 1.51], ["Dy", 0.13, 2.7, 2.21], ["Dy", -2.46, 2.4, -0.69], ["O", 1.51, 1.1, 3.04], ["O", -0.88, -1.41, 3.19], ["Dy", 3.09, 0.07, 1.87], ["Dy", 2.93, -2.27, -0.6], ["Dy", -2.5, -2.87, -0.74], ["O", -3.83, 1.12, 0.72]], "+1, not settled": [["O", -1.24, 0.54, -1.43], ["O", 0.93, -1.71, 0.29], ["O", -0.92, 0.93, 1.51], ["O", 1.7, 0.82, -0.98], ["O", 1.18, -2.16, -1.02], ["O", -1.35, -2.07, 1.28], ["Dy", -2.45, 1.67, 0.11], ["Dy", 0.18, 2.03, -2.18], ["Dy", -2.09, -0.58, 2.75], ["Dy", 2.51, -0.53, -2.49], ["Dy", 2.8, 2.37, 0.13], ["Dy", 0.16, 2.02, 3.09], ["O", -1.32, 3.35, -0.89], ["O", 1.23, 3.23, 1.51], ["Dy", -2.78, -0.6, -2.48], ["O", -3.77, 0.4, 1.62]], "-1, not settled": [["O", -1.25, 0.9, -1.37], ["O", -0.92, 1.33, 1.58], ["O", 1.71, 1.2, -0.92], ["O", -1.32, -1.65, 1.3], ["O", 1.29, -1.79, -1.25], ["O", 1.62, -1.36, 1.82], ["Dy", 0.17, 2.39, -2.1], ["Dy", -2.44, 2.06, 0.18], ["Dy", 2.44, -0.22, -2.42], ["Dy", -2.09, -0.21, 2.78], ["Dy", -2.8, -0.2, -2.44], ["Dy", 2.79, -2.54, 0.11], ["Dy", 0.09, -2.92, 2.5], ["Dy", 2.8, 2.76, 0.17], ["Dy", 0.15, 2.42, 3.15], ["Dy", 0.18, -2.85, -2.8]], "-2, not settled": [["O", -1.13, 1.53, 1.38], ["O", 1.41, -1.15, 1.51], ["O", 1.55, 1.38, -1.16], ["O", -1.6, -1.47, 1.08], ["O", -1.45, 1.08, -1.62], ["O", 1.12, -1.63, -1.5], ["Dy", -2.29, -0.03, 2.55], ["Dy", -2.61, 2.23, -0.06], ["Dy", -0.03, -2.63, 2.22], ["Dy", -0.01, 2.56, -2.32], ["Dy", 2.58, -2.32, -0.04], ["Dy", 2.25, -0.05, -2.64], ["Dy", -0.03, 2.59, 2.93], ["Dy", 2.96, -0.05, 2.58], ["Dy", 2.61, 2.93, -0.06], ["Dy", -2.65, -3.02, -0.04]]}}}, "notes": {"on all the methods": ["Charges from +4 to −2 were calculated, in a supercell of 80 atoms whose images lie 10.6 Å apart. There, at one mean-value k-point, away from Γ, VASP relaxed 162 defect structures with PBEsol, and then, with r²SCAN, the best at each charge that the defect held. A relaxation stops, often at its first step in the second functional, once it is predicted to gain under 4 meV more in the first or 8 meV in the second (16 after its first step), and that gain is counted. One that runs out of steps may have up to 50 meV left. The size correction (after Kumagai and Oba) uses a static permittivity of 12.7. Of the structures in PBEsol, 52 began from random distortions on the reported site, at charges of +3, +2, +1, 0 and −2, and 22 of these came to no usable end. Where PBEsol left other forms near the best there, the lowest few were relaxed in r²SCAN too. Next, four in PBEsol began from the best structure of a nearby charge. Last, at +3, 16 in PBEsol began with two of the host's O atoms joined, which led to a lower state at a charge of +3. That stage, with its finds carried to nearby charges, lowered the first supercell's own state by 0.30 eV at +3. Since the first supercell's size can decide between close structures, one more of them, at a charge of −2, was relaxed in r²SCAN in a larger one too. No clearly lower state came of that. After all that, one more structure on the reported site was supplied, since other runs of ours suggested a lower state or a further stable charge. At +3 there was one from an earlier pass of this study, which the present one had replaced or dropped. That one was relaxed in r²SCAN in the first supercell and, if it was sound there, in the larger one, which decides. At +3 it gave no clearly lower state that is counted in r²SCAN. Each of two sites of Dy had its own search through the charges. The numbers here are for the site Dy1, on which the defect costs least in PBEsol at a charge of −2.", "The levels on the other site are only for information, and are from r²SCAN's energies in the first supercell, counted from HSE06's valence-band top. On Dy2 it costs 0.01 eV more in mid-gap, and has (+2/+1) at 0.54 eV; (+1/−1) unsettled at 1.18 eV; (−1/−2) at 1.63 eV.", "Only the nearest neighbours are listed, so longer bonds may be left out.", "An element's sites are numbered in the order in which the structure lists them.", "Every value leaves out spin–orbit coupling, which in r²SCAN narrows the host's gap by 0.02 eV (0%).", "The host was relaxed with its symmetry kept. On a coarser k-mesh that both codes took, VASP's gap with the supercell's PAW files differs from our DFT code's in HSE06 by +0.041 eV (+0.7%), and in DD-RSH-CAM by +0.044 eV (+0.7%). The conduction-band bottom is set by our DFT code's gap, so depths below it from VASP's cells would change by as much against VASP's own.", "DD-RSH-CAM's share of exact exchange comes from the electronic permittivity in r²SCAN, and wasn't made self-consistent. Fitted to the screening in the random-phase approximation on r²SCAN's bands, its inverse range is 1.41 Å⁻¹.", "The search can still miss a lower structure. In 91 settled defects of a random sample, twelve further random starting structures at each charge that they held lowered the least energy at some Fermi level by over 0.1 eV in 11, in r²SCAN's first supercell. The median of those falls was 0.4 eV (17% of the gap), and the largest 1.9 eV. Counting unstable charges too, 27 of 424 states fell by over 0.1 eV. This record's values include no such further random structures.", "Our DFT code ran the hybrids, and any G₀W₀, on VASP's lattice, where its own r²SCAN has this crystal under a pressure of 3.3 GPa. ", "At a charge of +3, the search's last stage replaced its earlier state, for a gain of under 0.5 eV. That earlier state could still be the lower in a larger supercell or a hybrid.", "To scale any error here, 0.1 eV is 1.8% of this crystal's gap in HSE06. The tests and other runs of ours that the methods' notes cite mostly used earlier builds of the programs."], "on r²SCAN": ["Aligned by the mean electrostatic potential, HSE06's valence-band top lies 0.75 eV below r²SCAN's, and its conduction-band bottom 0.18 eV above r²SCAN's, whose gap is 4.52 eV with the supercell's settings. The 4f electrons of Dy are held in the core, so any band edge, level or trapping that they would bring is left out. Unless it is said below, a deep level stays put while those edges move, so its depth changes by that edge's shift.", "With r²SCAN, VASP also relaxed the states that are stable or nearly so in a larger supercell, of 160 atoms whose images lie 15.0 Å apart, and corrected them likewise. That changed their energies by +0.19 eV at +3, +0.09 eV at +2, +0.08 eV at +1, +0.02 eV at 0, −0.01 eV at −1 with the hole trapped and 0.00 eV at −2. The results include those changes, while the structures and the relaxation that follows a capture are the first cell's. Any other charge takes the change of the nearest one that was repeated without a trapped carrier. Counting from the valence-band top, the first cell alone gave (+2/+1) at 0.94 eV; (+1/−1) unsettled at 1.05 eV; (−1/−2) at 1.54 eV.", "The charges' crossing (+1/−2) lies 1.19 eV above the valence-band top. At the level (−1/−2) the hole is localised on a single O (one with 3 Dy and 1 Li neighbours). Its energy is taken from the orbital that it empties, in the distorted cell with that orbital filled, since r²SCAN would spread it out, and moves with the valence-band top from r²SCAN to HSE06.", "At a charge of −2, it has 6 O at 2.35 to 2.48 Å, where Dy had 6 O at 2.28 Å. At a charge of +1, with one unpaired electron and 86% of the atoms' spin on three O, it has 4 O at 1.96 to 2.12 Å, where Dy had 6 O at 2.28 Å (of which 2 O are now 2.67 to 2.78 Å away), and lies 0.7 Å off the site, and one O atom has moved 1.5 Å towards the defect's site, and two O have formed a bond of 1.41 Å. At a charge of +2, it has 4 O at 1.98 Å, where Dy had 6 O at 2.28 Å (of which 2 O are now 2.66 to 2.75 Å away), and lies 0.8 Å off the site, and one O atom has moved 2.0 Å off its site, and two O have formed a bond of 1.47 Å. At a charge of −1 the defect has the localised hole. 70% of its orbital is on one O, with 6% on another O nearby.", "At a charge of 0 it or the atoms near it can rearrange, but the best such structure that was found misses being stable by 0.18 eV where it comes nearest: it has 4 O at 2.02 to 2.21 Å, where Dy had 6 O at 2.28 Å (of which 2 O are now 2.48 to 2.58 Å away), and lies 0.4 Å off the site, and one O atom has moved 0.8 Å towards the defect's site, and two O have formed a bond of 1.55 Å.", "At a charge of −1 the defect can capture an electron from the conduction-band bottom, which frees 3.89 eV. The atoms then move, by 3.1 amu^½ Å in mass-weighted distance, and give 1.10 eV to phonons, so the emission peaks at 2.80 eV. Of that relaxation, 0.33 eV is the correction for the cell's size, mostly for the ions' polarisation beyond it. The motion and its forces are only those within the cell. By the forces that set off that motion, the phonons' mean energy is 47 meV, and so the Huang–Rhys factor is 24. That makes the band 0.53 eV wide at half its height in the cold, and 0.63 eV at 300 K. The two states' parabolas cross 1.8 eV up, which is the classical barrier to capture without light. Any error in HSE06's gap passes into these energies. Stiff modes rule the phonons' mean energy, so the Huang–Rhys factor is a lower bound. In our tests of an earlier version of this method in GaN, emission peaks were 0.15 to 0.9 eV too low, or 4 to 26% of its gap.", "The closed shell at a charge of 0 came out unstable beside a stable open one, from whose structure it may not have been started. So a lower form or spin of it may have been missed, and its energy and levels aren't settled. By this method a hole also traps itself in the perfect crystal, by 0.48 eV, so no more than the rest of its depth binds it to the defect.", "These numbers aren't settled, and are only for information. The charges that came out stable are +2, +1, −1 and −2. With the Fermi level at the valence-band top, the formation energy came out at 4.19 eV at a charge of 0. Counted from the valence-band top, the runs put the level (+1/−1) at 1.00 eV.", "O₂ is taken as no richer than at 1000 K and 1 bar, and all else is at 0 K. With the Fermi level less than 2.17 eV below the conduction-band bottom its energy is below zero, so it would form until it had pushed the Fermi level back.", "HSE06 often makes so wide a gap too narrow, by a few tenths of an eV or, in the widest, by over 2 eV, so levels may lie further from one edge or both than is given, and one just inside the true gap may be missed. The edges' error also passes into the formation energies of charged states, and of those with a shallow or localised carrier.", "At a charge of +2, some of the holes are in a bond between the host's own O atoms. In r²SCAN the lowest such bond that we found in the perfect crystal, calculated likewise, has its own level (+2/0) 0.33 eV above the valence-band top. The perfect crystal wasn't tried with several such bonds, which may attract each other, so a level at which a second one forms may still be the host's.", "The chemical potentials rest on energies at 0 K in r²SCAN, by our DFT code, of the elements, the host and any competing phases, each relaxed within its symmetry and searched for lower magnetic states in small cells. Those phases were picked from lists of known and predicted crystals by earlier calculations and learned potentials' estimates, so one may have been missed. Unmeasured cells that seem to be only the host with a little of the guest weren't counted.", "In our DFT code's runs too the 4f electrons of Dy were held in the core, which can put a potential that is counted from the metal some tenths of an eV off.", "Between the charges +2 and +1 this Li's Bader charge changes by only 0.01 e, so the carriers that make that difference probably lie mostly on the host's atoms.", "Between the charges +1 and −2 this Li's Bader charge changes by only 0.03 e, so the carriers that make that difference probably lie mostly on the host's atoms.", "This Li has no valence electron left to give once the defect's charge is −2, so at +2 the further holes are on the host's atoms."], "on HSE06": ["Our DFT code then relaxed the perfect cell and eight of the defect's structures in HSE06, on the same lattice. The perfect cell's atoms hardly moved. The valence-band top and the gap of 5.46 eV are HSE06's by our DFT code for the crystal's own cell, whose atoms were relaxed likewise, but on a k-mesh and with its symmetry kept. That widened the gap by 0.01 eV. The 4f electrons of Dy are held in the core, so any band edge, level or trapping that they would bring is left out.", "The study in r²SCAN has these doubts. The closed shell at a charge of 0 came out unstable beside a stable open one, from whose structure it may not have been started. So a lower form or spin of it may have been missed, and its energy and levels aren't settled. By this method a hole also traps itself in the perfect crystal, by 0.48 eV, so no more than the rest of its depth binds it to the defect. The hybrid started only from what was supplied, and from that study's structures, so a level beside a charge of 0 isn't settled here either.", "At each structure's end our DFT code searched for a lower electronic state, with the net spin free. The atoms were held in that search, so it can miss a state that is lower only once they have moved. For the states that count it found none more than 0.03 eV lower.", "Last, this hybrid relaxed the defect straight from each supplied structure. At +3 that gave the state that counts, whose gain on relaxing is from there.", "With r²SCAN, VASP also relaxed the states that are stable or nearly so in a larger supercell, of 160 atoms whose images lie 15.0 Å apart, and corrected them likewise. That changed their energies by +0.19 eV at +3, +0.09 eV at +2, +0.08 eV at +1, +0.02 eV at 0, −0.01 eV at −1 and 0.00 eV at −2. HSE06 wasn't run in that cell, and its energies at those charges are given the same changes. Any other charge takes the change of the nearest one that was repeated without a trapped carrier. Where its own hole is spread and not trapped, that state takes the change of the one without it. But the hybrid's state takes +0.05 eV at +3 instead, which is r²SCAN's change for another of its structures or spins.", "As the Fermi level rises through the gap, the defect's charge seems to go from +3 to +2, then 0, then −2. (+3/+2) lies 0.15 eV above the valence-band top and 5.31 eV below the conduction-band bottom. (+2/0) isn't settled, and came out 1.17 eV above the valence-band top and 4.29 eV below the conduction-band bottom. It takes more than one electron at once, but there the charge +1 lies 0.01 eV higher, so near that a negative U isn't shown. (0/−2) isn't settled, and came out 1.31 eV above the valence-band top and 4.15 eV below the conduction-band bottom. It takes more than one electron at once (negative U), and there the charge −1 lies 0.10 eV higher.", "Counting from the valence-band top, the study from r²SCAN's energies, in HSE06's gap of 5.45 eV on r²SCAN's structure, has (+2/+1) at 0.93 eV; (+1/−1) unsettled at 1.00 eV; (−1/−2) at 1.56 eV. That study's energy at a charge of −1 isn't plain r²SCAN's, whose self-interaction tends to spread a carrier. The trapped hole's energy is taken from its orbital, as calculated in the same structure without that carrier. Not all of that study's levels are settled.", "At a charge of −2, it has 6 O at 2.33 to 2.45 Å, where Dy had 6 O at 2.28 Å. At a charge of 0, it has 5 O at 2.00 to 2.39 Å, where Dy had 6 O at 2.28 Å (of which 1 O is now 2.54 Å away), and lies 0.4 Å off the site, and one O atom has moved 0.9 Å towards the defect's site, and two O have formed a bond of 1.50 Å. At a charge of +2, it has 4 O at 1.94 to 1.97 Å, where Dy had 6 O at 2.28 Å (of which 2 O are now 2.57 to 2.69 Å away), and lies 0.8 Å off the site, and one O atom has moved 2.0 Å off its site, and two O have formed a bond of 1.42 Å. At a charge of +3, with one unpaired electron and 77% of the atoms' spin on one O, it has 5 O at 1.89 to 2.46 Å, where Dy had 6 O at 2.28 Å (of which 1 O is now 2.75 Å away), and lies 0.8 Å off the site, and one O atom has moved 2.0 Å off its site, and two O have formed a bond of 1.43 Å.", "The defect's own relaxation in HSE06 gained 0.01 eV at +3, 0.12 eV at +2, 0.16 eV at +1, 0.08 eV at 0, 0.02 eV at −1 and 0.03 eV at −2. With self-interaction taken out, the study in r²SCAN traps a hole 1.56 eV from the valence-band top, at a charge of −1. Methods can differ by half an eV or more on such a carrier, even on one structure.", "The following capture's numbers are only for information, and aren't settled, since one of its two states isn't counted as stable. At a charge of 0 the defect can capture an electron from the conduction-band bottom, which frees 4.05 eV. The atoms then move, by 6.1 amu^½ Å in mass-weighted distance, and give 3.94 eV to phonons, so the emission peaks at 0.10 eV. Of that relaxation, 0.28 eV is the correction for the cell's size, mostly for the ions' polarisation beyond it. The motion and its forces are only those within the cell. By the forces that set off that motion, the phonons' mean energy is 33 meV, and so the Huang–Rhys factor is 118. That makes the band 0.86 eV wide at half its height in the cold, and 1.13 eV at 300 K. The two states' parabolas cross 0.00 eV up, which is the classical barrier to capture without light. Any error in HSE06's gap passes into these energies. This capture is at the level (0/−1), 1.42 eV above the valence-band top and 4.05 eV below the conduction-band bottom. That isn't among the levels above, since the state at a charge of −1 misses being stable by 0.10 eV where it comes nearest. In that state, with one unpaired electron and 78% of the atoms' spin on one O, it has 4 O at 2.04 to 2.46 Å, where Dy had 6 O at 2.28 Å (of which 2 O are now 2.51 to 2.78 Å away), and lies 0.3 Å off the site.", "That near the valence-band top, and at so high a charge, (+3/+2) may not lie in the gap at all, given the error of the correction for the cell's size.", "In the study in r²SCAN, the last hole at a charge of +3 is bound hardly more deeply, if at all, than one that traps itself in the perfect crystal, which gains 0.48 eV with its self-interaction avoided. So it may belong or pass to the host, and that charge may not be stable. HSE06 often makes so wide a gap too narrow, by a few tenths of an eV or, in the widest, by over 2 eV, so levels may lie further from one edge or both than is given, and one just inside the true gap may be missed.", "The search can miss holes that are trapped on separate anions, and the hybrid was given a further start for them only where its notes say so, on one choice of atoms. So a state with several holes may lie lower than any here, by some tenths of an eV or more, which would move or add levels on the valence band's side.", "At a charge of +3 or +2, some of the holes are in a bond between the host's own O atoms. In HSE06 the lowest such bond that we found in the perfect crystal, calculated likewise, has its own level (+2/0) 0.40 eV above the valence-band top. The perfect crystal wasn't tried with several such bonds, which may attract each other, so a level at which a second one forms may still be the host's.", "This Li has no valence electron left to give once the defect's charge is −2, so at 0 and +2 the further holes are on the host's atoms."], "on DD-RSH-CAM": ["Our DFT code then relaxed the perfect cell and eight of the defect's structures in DD-RSH-CAM, on the same lattice. The perfect cell's atoms hardly moved. The valence-band top and the gap of 6.73 eV are DD-RSH-CAM's by our DFT code for the crystal's own cell, whose atoms were relaxed likewise, but on a k-mesh and with its symmetry kept. That narrowed the gap by 0.01 eV. The 4f electrons of Dy are held in the core, so any band edge, level or trapping that they would bring is left out. DD-RSH-CAM's share of exact exchange falls from 100% at short range to 25% at long range, which is the inverse of the crystal's electronic permittivity, and is half way between at 0.3 Å.", "The study in r²SCAN has these doubts. The closed shell at a charge of 0 came out unstable beside a stable open one, from whose structure it may not have been started. So a lower form or spin of it may have been missed, and its energy and levels aren't settled. By this method a hole also traps itself in the perfect crystal, by 0.48 eV, so no more than the rest of its depth binds it to the defect. The hybrid started only from what was supplied, and from that study's structures, so a level beside a charge of 0 isn't settled here either.", "At each structure's end our DFT code searched for a lower electronic state, with the net spin free. The atoms were held in that search, so it can miss a state that is lower only once they have moved. For the states that count it found none more than 0.03 eV lower.", "Last, this hybrid relaxed the defect straight from each supplied structure. At +3 that gave the state that counts, whose gain on relaxing is from there.", "With r²SCAN, VASP also relaxed the states that are stable or nearly so in a larger supercell, of 160 atoms whose images lie 15.0 Å apart, and corrected them likewise. That changed their energies by +0.19 eV at +3, +0.09 eV at +2, +0.08 eV at +1, +0.02 eV at 0, −0.01 eV at −1 and 0.00 eV at −2. DD-RSH-CAM wasn't run in that cell, and its energies at those charges are given the same changes. Any other charge takes the change of the nearest one that was repeated without a trapped carrier. Where its own hole is spread and not trapped, that state takes the change of the one without it. But the hybrid's state takes +0.05 eV at +3 instead, which is r²SCAN's change for another of its structures or spins.", "As the Fermi level rises through the gap, the defect's charge seems to go from +3 to +2, then +1, then −1, then −2. (+3/+2) lies 1.33 eV above the valence-band top and 5.39 eV below the conduction-band bottom. (+2/+1) lies 2.09 eV above the valence-band top and 4.63 eV below the conduction-band bottom. (+1/−1) isn't settled, and came out 2.22 eV above the valence-band top and 4.50 eV below the conduction-band bottom. It takes more than one electron at once, but there the charge 0 lies 0.05 eV higher, so near that a negative U isn't shown. (−1/−2) lies 2.45 eV above the valence-band top and 4.27 eV below the conduction-band bottom.", "Counting from the valence-band top, the study from r²SCAN's energies, in HSE06's gap of 5.5 eV, has (+2/+1) at 0.93 eV; (+1/−1) unsettled at 1.00 eV; (−1/−2) at 1.56 eV. That puts (+2/+1) 4.53 eV and (−1/−2) 3.89 eV below HSE06's conduction-band bottom. That study's energy at a charge of −1 isn't plain r²SCAN's, whose self-interaction tends to spread a carrier. The trapped hole's energy is taken from its orbital, as calculated in the same structure without that carrier. Not all of that study's levels are settled.", "At a charge of −2, it has 6 O at 2.33 to 2.46 Å, where Dy had 6 O at 2.28 Å. At a charge of −1, with one unpaired electron and 87% of the atoms' spin on one O, it has 4 O at 2.02 to 2.47 Å, where Dy had 6 O at 2.28 Å (of which 2 O are now 2.52 to 2.79 Å away), and lies 0.4 Å off the site. At a charge of +1, with one unpaired electron and 92% of the atoms' spin on two O, it has 4 O at 1.91 to 2.09 Å, where Dy had 6 O at 2.28 Å (of which 2 O are now 2.68 to 2.87 Å away), and lies 0.7 Å off the site, and one O atom has moved 1.6 Å towards the defect's site, and two O have formed a bond of 1.30 Å. At a charge of +2, it has 4 O at 1.95 Å, where Dy had 6 O at 2.28 Å (of which 2 O are now 2.59 to 2.70 Å away), and lies 0.8 Å off the site, and one O atom has moved 2.0 Å off its site, and two O have formed a bond of 1.41 Å. At a charge of +3, with one unpaired electron and 86% of the atoms' spin on one O, it has 5 O at 1.89 to 2.45 Å, where Dy had 6 O at 2.28 Å (of which 1 O is now 2.75 Å away), and lies 0.8 Å off the site, and one O atom has moved 2.0 Å off its site, and two O have formed a bond of 1.41 Å.", "At a charge of 0 it can rearrange, but the best such structure that was found misses being stable by 0.05 eV where it comes nearest: it has 5 O at 1.99 to 2.40 Å, where Dy had 6 O at 2.28 Å (of which 1 O is now 2.56 Å away), and lies 0.4 Å off the site, and one O atom has moved 0.9 Å towards the defect's site, and two O have formed a bond of 1.47 Å.", "The defect's own relaxation in DD-RSH-CAM gained 0.04 eV at +3, 0.21 eV at +2, 0.33 eV at +1, 0.11 eV at 0, 0.04 eV at −1 and 0.02 eV at −2. With self-interaction taken out, the study in r²SCAN traps a hole 1.56 eV from the valence-band top, at a charge of −1. Methods can differ by half an eV or more on such a carrier, even on one structure.", "At a charge of −1 the defect can capture an electron from the conduction-band bottom, which frees 4.27 eV. The atoms then move, by 3.7 amu^½ Å in mass-weighted distance, and give 1.35 eV to phonons, so the emission peaks at 2.92 eV. Of that relaxation, 0.33 eV is the correction for the cell's size, mostly for the ions' polarisation beyond it. The motion and its forces are only those within the cell. By the forces that set off that motion, the phonons' mean energy is 46 meV, and so the Huang–Rhys factor is 29. That makes the band 0.59 eV wide at half its height in the cold, and 0.70 eV at 300 K. The two states' parabolas cross 1.6 eV up, which is the classical barrier to capture without light. Any error in DD-RSH-CAM's gap passes into these energies. Stiff modes rule the phonons' mean energy, so the Huang–Rhys factor is a lower bound. This hybrid's light, as it's calculated here, wasn't checked against measurement.", "In the study in r²SCAN, the last hole at a charge of +3 is bound hardly more deeply, if at all, than one that traps itself in the perfect crystal, which gains 0.48 eV with its self-interaction avoided. So it may belong or pass to the host, and that charge may not be stable. In our tests on oxides of Zn, Cd or main-group metals, DD-RSH-CAM's gap was usually wider than the measured one, in nine of them by 0.7 eV on average. So this gap may be too wide, and levels may lie nearer one edge or both than is given.", "The search can miss holes that are trapped on separate anions, and the hybrid was given a further start for them only where its notes say so, on one choice of atoms. So a state with several holes may lie lower than any here, by some tenths of an eV or more, which would move or add levels on the valence band's side.", "At a charge of +3 or +2, some of the holes are in a bond between the host's own O atoms. In DD-RSH-CAM the lowest such bond that we found in the perfect crystal, calculated likewise, has its own level (+2/0) 1.36 eV above the valence-band top. To move two of the defect's holes into one far away would cost 0.70 eV at +3. The perfect crystal wasn't tried with several such bonds, which may attract each other, so a level at which a second one forms may still be the host's.", "This Li has no valence electron left to give once the defect's charge is −2, so at +2 the further holes are on the host's atoms."]}, "run_times": ["HSE06 single point, with a search for lower states, in our DFT code, 2 runs (80 atoms): 390 to 666 s each on 8 vCPUs (AMD EPYC, Intel Xeon).", "HSE06 relaxation, with a search for lower states, in our DFT code, 10 runs (80 atoms): 262 to 2,186 s each on 8 vCPUs (AMD EPYC, Intel Xeon).", "HSE06 band edges of the host in our DFT code (40 atoms): 62 s on 16 vCPUs (AMD EPYC).", "HSE06 relaxation of the host's own cell in our DFT code (40 atoms): 125 s on 8 vCPUs (AMD EPYC).", "HSE06 band edges of the host in our DFT code (40 atoms): 200 s on 8 vCPUs (Intel Xeon).", "DD-RSH-CAM single point, with a search for lower states, in our DFT code, 2 runs (80 atoms): 251 to 574 s each on 8 vCPUs (AMD EPYC, Intel Xeon).", "DD-RSH-CAM relaxation, with a search for lower states, in our DFT code, 10 runs (80 atoms): 232 to 3,291 s each on 8 vCPUs (AMD EPYC, Intel Xeon).", "DD-RSH-CAM band edges of the host in our DFT code (40 atoms): 78 s on 16 vCPUs (AMD EPYC).", "DD-RSH-CAM relaxation of the host's own cell in our DFT code (40 atoms): 244 s on 8 vCPUs (AMD EPYC).", "DD-RSH-CAM band edges of the host in our DFT code (40 atoms): 572 s on 8 vCPUs (Intel Xeon).", "HSE06 single point of a reference in our DFT code, 2 runs (1 to 2 atoms): 10 to 31 s each on 8 vCPUs (AMD EPYC).", "r²SCAN single point, with a search for lower states, in our DFT code, 5 runs (80 atoms): 52 to 92 s each on 8 vCPUs (AMD EPYC).", "r²SCAN single point of a reference in our DFT code, 2 runs (1 to 2 atoms): 3 to 4 s each on 8 vCPUs (AMD EPYC).", "G₀W₀ of the host in our DFT code (40 atoms): 27 s on 16 vCPUs (Intel Xeon).", "G₀W₀ of a doped supercell in our DFT code (80 atoms): 90 s on 16 vCPUs (AMD EPYC)."]}